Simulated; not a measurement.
{"formula": "Fe13Si3", "space_group": "Pm-3m", "property": "electric field gradients and quadrupole couplings", "method": {"name": "r²SCAN", "program": "dft", "known_error": "In our tests on 74 crystals, none a known magnet or with a U, 83 quadrupole couplings lay typically 10% from the measured ones, but small ones can be far off, and in four salts with nearly degenerate d orbitals Fe's Mössbauer splittings were mostly 1.6 to 3 times too large."}, "notes": ["The gradients are for atoms at rest. Vzz is the tensor's principal value of largest size. A site's number counts its element's sites in the structure's order.", "The gradients are those of the magnetic state, whose order, uneven filling of the orbitals or slight distortion can give a site a gradient or an asymmetry that the structure's symmetry forbids. Where it makes a site's atoms differ, the largest is given.", "The remaining notes are on the crystal's structure and ground state.", "r²SCAN puts the magnetic metals Cr, Fe and Co too low in energy beside many of their compounds, so one that has been made can seem unstable, most of all where that element is among its competing phases.", "r²SCAN can give a metal moments that are too large, or that the real one lacks, and can choose the wrong order."], "caution": "Some of these results are doubtful; see the notes after them.", "structure": {"cell": {"a": 5.661}, "sites": [["Fe", "1a", 0, 0, 0], ["Fe", "1b", 0.5, 0.5, 0.5], ["Fe", "3c", 0, 0.5, 0.5], ["Fe", "8g", 0.2505, 0.2505, 0.2505], ["Si", "3d", 0.5, 0, 0]], "relaxed_in": "r²SCAN", "starting_structure": "a calculated one, made by putting other elements into a structure from the Materials Project or the Crystallography Open Database and relaxing it with the learned potential PET-OMat"}, "values": {"sites": {"Fe1": {"Vzz_1e21_V_per_m2": 0.0}, "Fe2": {"Vzz_1e21_V_per_m2": 0.0}, "Fe3": {"Vzz_1e21_V_per_m2": -3.92, "asymmetry": 0.0, "Vzz_axis": "along ⟨100⟩"}, "Fe4": {"Vzz_1e21_V_per_m2": -1.21, "asymmetry": 0.0, "Vzz_axis": "along ⟨111⟩ (towards a neighbouring Fe)"}, "Si": {"Vzz_1e21_V_per_m2": -0.36, "asymmetry": 0.0}}}, "ground_state": {"method": "r²SCAN", "program": "dft", "energy_above_hull_meV_per_atom": 17, "magnetic_order": "ferromagnetic"}, "notes_on_the_results": {"notes": ["By Löwdin's projections, Fe3's d orbitals hold 6.77 electrons, and dxy + dx²−y² − (dxz + dyz)/2 − dz² is −0.09, with z along the axis of Vzz; Fe4's d orbitals hold 6.88 electrons, and dxy + dx²−y² − (dxz + dyz)/2 − dz² is 0.00, with z along the axis of Vzz. These counts move charge from anions to cations, so they compare only between sites with like neighbours, and to about 0.03 electron. A positive imbalance makes Vzz more positive, but uneven p orbitals, which aren't counted, often outweigh it.", "At Si, a coarser mesh of k-points may change the gradient by up to a quarter, or by 0.04 × 10²¹ V/m² where it is small."]}, "run_times": {"this_property": ["r²SCAN single point with electric field gradients (16 atoms, 11×11×11 k-mesh, spin-polarised): 33 s on 16 vCPUs (AMD EPYC).", "r²SCAN single point with electric field gradients (16 atoms, 500 k-points, spin-polarised): 82 s on 4 vCPUs (AMD EPYC).", "r²SCAN single point (16 atoms, 500 k-points, spin-polarised): 93 s on 4 vCPUs (AMD EPYC).", "Together these used 20 vCPU-minutes."]}}